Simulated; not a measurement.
{"formula": "Cs2AlU3O12", "space_group": "R-3m", "property": "Bader charges", "method": {"name": "r²SCAN, with Bader's analysis of the density", "program": "our DFT code", "known_error": "In our tests on over 100 crystals, our DFT code's and VASP's mean charges of an element differed by 0.01 e in the median, and by about 0.3 e at most, in perchlorates, where our DFT code's match a calculation with all the electrons."}, "notes": ["A Bader charge is not an oxidation state: in a salt it's usually smaller, and in an alloy it also counts how the atoms share the space.", "Our own script averages the atoms' charges, and gives any maximum of the density on a bond between two like atoms of a non-metal or metalloid to those atoms.", "Electrons between the atoms, as in an electride, count as an atom's unless the density has a maximum there.", "The values leave out spin–orbit coupling."], "caution": "The crystal's structure or ground state is in some doubt; see the notes after the results.", "values": {"mean_charges_e": {"Cs": 0.91, "Al": 2.6, "U": 3.03, "O": -1.13}, "mean_basin_volumes_Å3": {"Cs": 38.7, "Al": 3.2, "U": 14.1, "O": 15.7}}, "structure": {"cell": {"a": 7.915, "c": 17.249}, "sites": [["Cs", "6c", 0, 0, 0.373], ["Al", "3a", 0, 0, 0], ["U", "9d", 0.5, 0, 0.5], ["O", "18h", 0.1148, 0.8852, 0.9384], ["O", "18h", 0.1268, 0.8732, 0.1967]], "relaxed_in": "r²SCAN", "starting_structure": "a calculated one from the Alexandria database"}, "ground_state": {"method": "r²SCAN", "program": "our DFT code", "energy_above_hull_meV_per_atom": 55, "magnetic_order": "none"}, "notes_on_the_results": {"notes": ["The remaining notes are on the crystal's structure and ground state.", "The ground state's Fermi level lies about 0.2 eV below a gap of about 2.0 eV, with 1 hole between them for every 18 atoms.", "By the formula's charges, its anions' p bands have holes, which r²SCAN tends to spread too far. A real crystal would probably trap those, on single anions or between two, and so have a gap."]}, "run_times": {"this_property": ["Our DFT code, r²SCAN single point with Bader charges (18 atoms, 7×7×7 k-mesh): 39 s on 16 vCPUs (Intel Xeon)."]}}